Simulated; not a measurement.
{"formula": "Hf2TaAl", "space_group": "P4/mmm", "property": "optical response and colour of a metal", "method": {"name": "r²SCAN", "program": "dft", "known_error": "In our tests on 21 metals, its reflectance near 633 nm missed the measured one by 4 percentage points in the median, but by 19 to 28 in copper, TiN and AuAl₂, and in an earlier test by 38 in VN."}, "notes": ["The spectrum is that of independent particles, without local fields or spin–orbit coupling. The free electrons' damping isn't calculated, but taken as 0.1 eV. The transitions between bands are smeared by 0.1 eV, and their lifetimes, which would smooth peaks and dips, are left out.", "A reflectance is a flat surface's at normal incidence, and the colour is that of its mirror reflection in daylight. They and ε are means over polarisations. The film is free-standing and has that mean ε, and the sunlight is AM1.5G. The sphere is far smaller than the wavelength, and a value for a range is a mean over photon energy. The dip is the lowest clear local minimum from 390 to 750 nm, and its place is only rough.", "The lowest plasmon is taken as the first energy at which ε₁ rises through zero with an ε₂ under 2, or under 5 if that zero is sharp. The strongest peak of energy loss can lie far higher. Over 8 eV ε₁ often grazes zero, so the plasmon can be many eV wide, and another zero could have counted. Its energy hasn't been tested against measurement."], "structure": {"cell": {"a": 3.455, "c": 6.518}, "sites": [["Hf", "2g", 0, 0, 0.2474], ["Ta", "1c", 0.5, 0.5, 0], ["Al", "1d", 0.5, 0.5, 0.5]], "relaxed_in": "r²SCAN", "starting_structure": "a calculated one from the Alexandria database"}, "values": {"unscreened_plasma_energy_of_free_electrons_eV": 4.57, "least_unscreened_plasma_energy_over_polarisations_eV": 3.13, "polarisation_of_plasmon_and_onset": "across c", "lowest_plasmon_eV": 18.7, "interband_onset_eV": null, "reflectance_percent": {"450 nm": 52, "550 nm": 47, "633 nm": 47, "650 nm": 48}, "permittivity_at_633_nm": {"ε1": 4.9, "ε2": 17}, "dip_in_reflectance": {"wavelength_nm": 610, "reflectance_percent": 46}, "interband_ε2": {"0.5 eV": 33, "0.75 eV": 24, "1 eV": 24, "1.25 eV": 20, "1.5 eV": 20, "2 eV": 17, "3 eV": 22, "5 eV": 11}, "colour_CIELAB": {"L*": 74, "a*": 2, "b*": -5, "C*": 5}, "sunlight_absorbed_by_an_opaque_piece_percent": 45, "daylight_through_a_10_nm_film_percent": 25, "width_of_hyperbolic_range_eV": 0.0, "absorption_of_a_small_sphere_in_water_um2_per_um3": {"400 to 700 nm": 12, "700 to 1350 nm": 5.8}, "mean_interband_ε2_from_800_to_2500_nm": 23}, "ground_state": {"method": "r²SCAN", "program": "dft", "energy_above_hull_meV_per_atom": 85, "magnetic_order": "none"}, "notes_on_the_results": {"notes": ["The free electrons' plasma energy is 4.57 eV (5.1 across c and 3.1 along c). The plasmon is given for light polarised across c, where the crystal conducts best. That polarisation's ε₁ first rises through zero at 1.81 eV, but with an ε₂ of 16 that is too damped to count as a plasmon. The lowest zero that is sharp, or has little loss, is the plasmon at 18.70 eV.", "Up to 8 eV, the mean ε₂ of the transitions between bands has local peaks of 23 at 2.9 eV and 12 at 5.3 eV. For light polarised across c, the ε₂ of the transitions between bands is already over 1 at 0.3 eV, the lowest energy that is looked at, so no onset is given. A clear window, in which it stays under 1 just above the plasmon, is looked for only where the plasmon lies under 5 eV.", "At 633 nm, depending on the polarisation, it reflects 44% across c and 52% along c, a contrast of 8 points.", "The absorption of a small sphere of it in water has no strong, clear peak between 0.5 and 5 eV, but rises to 43 μm² per μm³ by 5 eV. The sphere's plasmon needs ε₁ near −3.5 and a small ε₂.", "From 0.88 eV to 1.81 eV, ε₁ is negative for one polarisation and positive for another, and that is the widest of several such stretches. But to count as hyperbolic it has to be larger in size than ε₂ in both, and no such range is 0.05 eV wide. Within that stretch it comes nearest at 1.04 eV, where ε is −11 + 31i across c and 6.9 + 15i along c."]}, "run_times": {"this_property": ["r²SCAN single point with independent-particle optics (4 atoms, 810 k-points, 405-point k-mesh for the optics, 74 bands, k·p interpolation between the k-points): 33 s on 4 vCPUs (Intel Xeon)."]}}